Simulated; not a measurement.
{"formula": "Zr2ON2", "space_group": "P1", "property": "refractive index and optical absorption", "method": {"name": "r²SCAN by independent particles, moved to HSE06's gap, without excitons, local fields, phonons or spin–orbit coupling", "program": "dft", "known_error": "In our tests on 54 crystals with direct gaps over 1.2 eV, it missed the refractive index measured below the gap by 3% on average, while Abbe numbers were about a quarter too high, and absorption near the edge was often only half the measured."}, "notes": ["The onsets share the error of HSE06's gap. In our tests on 150 semiconductors to which it gave 1 to 4 eV, HSE06 missed the measured gap by 0.3 eV on average, and was up to about 1 eV too narrow in ionic ones.", "The remaining notes are on the crystal's structure and ground state.", "The gap in r²SCAN is typically 20 to 30% too narrow, by our tests."], "values": {"refractive_index_at_long_wavelengths": 2.56, "electronic_permittivity": 6.57, "refractive_index_at_589_nm": 2.69, "refractive_index_at_589_nm_by_polarisation": {"at 50° from a": 2.67, "at 33° from b": 2.68, "at 27° from c": 2.72}, "birefringence_at_long_wavelengths": 0.041, "birefringence_at_589_nm": 0.054, "abbe_number": 16, "onset_of_direct_absorption_at_1_per_μm_eV": 3.34, "onset_above_band_gap_eV": 0.53, "onset_of_direct_absorption_at_10_per_μm_eV": 3.9, "direct_absorption_at_589_nm_per_μm": 0, "efficiency_of_an_ideal_solar_cell_0.5_μm_thick_by_direct_absorption_percent": 2.5}, "structure": {"cell": {"a": 8.772, "b": 8.78, "c": 8.795, "alpha": 109.42, "beta": 109.53, "gamma": 109.35}, "sites": [["Zr", "1a", 0, 0, 0], ["Zr", "1a", 0.0042, 0.5055, 0.5026], ["Zr", "1a", 0.0337, 0.2443, 0.7178], ["Zr", "1a", 0.2164, 0.4658, 0.1888], ["Zr", "1a", 0.2394, 0.7137, 0.9701], ["Zr", "1a", 0.2614, 0.2131, 0.4712], ["Zr", "1a", 0.2808, 0.9662, 0.749], ["Zr", "1a", 0.4579, 0.1789, 0.2202], ["Zr", "1a", 0.4992, 0.9272, 0.4409], ["Zr", "1a", 0.5104, 0.4319, 0.9378], ["Zr", "1a", 0.5431, 0.7546, 0.7203], ["Zr", "1a", 0.7271, 0.4648, 0.6903], ["Zr", "1a", 0.7517, 0.7252, 0.4729], ["Zr", "1a", 0.7587, 0.2104, 0.9663], ["Zr", "1a", 0.7832, 0.9581, 0.2515], ["Zr", "1a", 0.9661, 0.6713, 0.2194], ["O", "1a", 0.015, 0.2465, 0.455], ["O", "1a", 0.028, 0.9476, 0.2411], ["O", "1a", 0.2872, 0.6937, 0.7294], ["O", "1a", 0.3, 0.4916, 0.9825], ["O", "1a", 0.4716, 0.4862, 0.7069], ["O", "1a", 0.5241, 0.9503, 0.1949], ["O", "1a", 0.5287, 0.2354, 0.0238], ["O", "1a", 0.7195, 0.4368, 0.4163], ["N", "1a", 0.0256, 0.7551, 0.5053], ["N", "1a", 0.2142, 0.9422, 0.9595], ["N", "1a", 0.2153, 0.7276, 0.2033], ["N", "1a", 0.2446, 0.1753, 0.7013], ["N", "1a", 0.2635, 0.2572, 0.2442], ["N", "1a", 0.4802, 0.6689, 0.4368], ["N", "1a", 0.4921, 0.1845, 0.4798], ["N", "1a", 0.509, 0.9854, 0.6994], ["N", "1a", 0.7042, 0.6831, 0.195], ["N", "1a", 0.7424, 0.9764, 0.0065], ["N", "1a", 0.757, 0.4505, 0.9329], ["N", "1a", 0.785, 0.9887, 0.5124], ["N", "1a", 0.7959, 0.7419, 0.741], ["N", "1a", 0.981, 0.2027, 0.9234], ["N", "1a", 0.983, 0.4754, 0.7383], ["N", "1a", 0.9909, 0.4392, 0.2427]], "relaxed_in": "r²SCAN", "starting_structure": "a calculated one from the Materials Project"}, "ground_state": {"method": "r²SCAN", "program": "dft", "energy_above_hull_meV_per_atom": 0, "magnetic_order": "none"}, "notes_on_the_results": {"notes": ["Every transition is moved up by 0.71 eV, which makes the least direct gap 2.89 eV, as in HSE06. The band gap in HSE06 is 2.81 eV, and without phonons nothing is absorbed between the two.", "The transition across r²SCAN's least direct gap, at Γ, is weak: its Kane energy 2|p|²/m is 0.06 eV, as a mean over polarisations. The first transition at that point whose mean Kane energy is 1 eV or more lies 1.23 eV higher.", "Direct absorption that is under 1 per μm, but can still matter in a thick piece, begins at the least direct gap of 2.89 eV.", "Some polarisation reaches 1 per μm at 3.21 eV, and at 3.51 eV all of them do, a spread of 0.30 eV. The first polarisation lies at 52° from a and the last at 30° from a, 80° apart.", "Up to 10 eV, the mean ε₂, smoothed by 0.1 eV, has a peak of 8.0 at 5.0 eV.", "Sunlight (AM1.5G) offers 3.0 mA/cm² above the band gap of 2.81 eV, of which a film 500 nm thick on a mirror, with no reflection at its front, absorbs 1.1 by direct transitions. With only the radiative loss of a perfect absorber with that gap, a film's efficiency would be 2.5%."]}, "run_times": {"this_property": ["HSE06 single point with band energies (40 atoms, 3×3×3 k-mesh, bands at 8 k-points): 71 s on 32 vCPUs (AMD EPYC).", "r²SCAN single point with independent-particle optics (40 atoms, 48 k-points, 354 bands, k·p interpolation between the k-points): 1.9 min on 16 vCPUs (AMD EPYC).", "r²SCAN single point with independent-particle optics (40 atoms, 48 k-points, 1 k-point for the optics, 136 empty bands): 62 s on 16 vCPUs (AMD EPYC).", "Together these used 85 vCPU-minutes."]}}